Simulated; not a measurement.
{"formula": "Cs2Mg3MoF12", "space_group": "C2/m", "property": "effective masses", "method": {"name": "r²SCAN+U without spin–orbit coupling or phonons, as the bare bands' conductivity masses, averaged over each edge's carriers at 300 K", "program": "The DFT code and BoltzTraP2 26.3.1"}, "notes": ["A carrier's mass is the harmonic mean over directions.", "The distance to the next band is the least at one k-point, among the states within 0.1 eV of the edge.", "A density-of-states mass is that of one band with both spins which would hold as many carriers.", "The moments are held in their order, which a real crystal may have lost at 300 K. Another order, even of nearly the same energy, can halve or double a heavy mass.", "Values are capped at 50 mₑ. A heavier mass is only rough, and the interpolation's noise can make it far too light.", "These masses can depend strongly on the U, and with the same U two codes differed by a quarter in one of our tests. Real carriers in such a crystal may hop as small polarons, which are left out.", "Coordinates of k are in the reciprocal axes of the conventional cell.", "The remaining notes are on the crystal's structure and ground state.", "The gap in r²SCAN+U may be too narrow, but a U on Mo or W can also open a gap in a crystal that is really a metal.", "r²SCAN+U can choose the wrong magnetic order, or give one to a crystal that really has none.", "With a U, an order of the d orbitals can distort a crystal far more than it really does."], "caution": "Some of these results are doubtful; see the notes after them.", "structure": {"cell": {"a": 12.708, "b": 7.293, "c": 7.489, "beta": 124.67}, "sites": [["Cs", "4i", 0.3921, 0, 0.6843], ["Mg", "2a", 0, 0, 0], ["Mg", "4e", 0.25, 0.25, 0], ["Mo", "2c", 0, 0, 0.5], ["F", "4i", 0.0747, 0, 0.3266], ["F", "4i", 0.3128, 0, 0.0578], ["F", "8j", 0.1188, 0.1933, 0.0471], ["F", "8j", 0.1253, 0.1908, 0.671]], "relaxed_in": "r²SCAN+U (U = 2.7 eV on Mo)", "starting_structure": "a calculated one from the Alexandria database"}, "values": {"electron_mass_mₑ": "over 50", "electron_masses_by_direction_mₑ": {"at 20° from the normal to the ab plane": "over 50", "along b": "over 50", "at 20° from a": "over 50"}, "electron_density_of_states_mass_mₑ": 15, "effective_density_of_conduction_states_at_300_K_per_cm3": 1.5e+21, "conduction_bottom_at": "zone-boundary point k = (1, 0, 0)", "distance_to_the_next_conduction_band_of_its_spin_eV": 3.44, "distance_to_the_conduction_bottom_of_the_other_spin_eV": 1.11, "hole_mass_mₑ": 46, "hole_masses_by_direction_mₑ": {"along c": 17, "along b": "over 50", "normal to the bc plane": "over 50"}, "hole_density_of_states_mass_mₑ": 14, "effective_density_of_valence_states_at_300_K_per_cm3": 1.3e+21, "valence_top_at": "Γ", "distance_to_the_next_valence_band_of_its_spin_eV": 0.1, "distance_to_the_valence_top_of_the_other_spin_eV": 1.06}, "ground_state": {"method": "r²SCAN+U", "program": "dft", "energy_above_hull_meV_per_atom": 36, "magnetic_order": "ferromagnetic", "kind_of_order_is_decided_in_this_method": false}, "notes_on_the_results": {"notes": ["Electrons, whose edge lies at the zone-boundary point k = (1, 0, 0): 78 mₑ at 20° from the normal to the ab plane, 140 along b and 2700 at 20° from a, with a harmonic mean of 150. Their density-of-states mass, that of one band with both spins which would hold as many carriers as all their valleys do, is 15.5 mₑ. At the edge's own wavevector, the next band of its spin lies 3.55 eV higher. Among the states within 0.1 eV of the edge, that vertical distance falls to about 3.44 eV. The other spin's edge lies about 1.11 eV higher.", "Holes, whose edge lies at Γ: 17.0 mₑ along c, 200 along b and 530 normal to the bc plane, with a harmonic mean of 45.6. Their density-of-states mass, that of one band with both spins which would hold as many carriers as all their valleys do, is 14.1 mₑ. At the edge's own wavevector, the next band of its spin lies 0.19 eV lower. Among the states within 0.1 eV of the edge, that vertical distance falls to about 0.10 eV. The other spin's edge lies about 1.06 eV lower.", "The remaining notes are on the crystal's structure and ground state.", "The crystal's relaxation began in space group R-3m with 18 atoms in the primitive cell, and didn't keep that symmetry.", "The magnetic order is undecided, since the lowest states are too close to rank with confidence. The spins lie 7.3 Å or more apart and hardly couple, so they would be paramagnetic at all but the lowest temperatures."], "on_the_method": {"known_error": "We have no test on magnets or on bands as narrow as its electrons' and holes', whose masses depend strongly on the functional and the U, and whose real carriers often hop as small polarons."}}, "run_times": {"this_property": ["r²SCAN+U single point with band energies, 4 runs (18 atoms, 144 k-points, spin-polarised): from 24 s (bands at 61 k-points) to 59 s (bands at 320 k-points) on 16 vCPUs (Intel Xeon), summing to 2.7 min.", "BoltzTraP2, band interpolation and Boltzmann transport (18 atoms, 3 bands, 78 irreducible k-points): 3 s on 4 vCPUs (AMD EPYC).", "Together these used 43 vCPU-minutes."]}}